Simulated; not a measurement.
{"formula": "K3AgTe4", "space_group": "Immm", "property": "relaxed structure and formation energy", "method": {"name": "r²SCAN+rVV10", "program": "dft"}, "notes": ["A learned potential took the relaxation's first steps, and DFT finished it. No distortion of lower symmetry was looked for, except any that an order of spins or orbitals brings, so the crystal may be unstable against one.", "The values with spin–orbit coupling rest on a further run, with no atom moved. All the others leave it out.", "The hull is built from a list of measured and predicted phases of these elements, in the same method. Most of those were relaxed by a learned potential and then loosely by DFT, which in a few left the potential's cell as it was.", "In our tests the cohesive energies of 22 transition metals missed by 0.4 eV per atom on average, and a compound carries its elements' errors in proportion.", "The states at the Fermi level are averaged over about 0.1 eV.", "A label such as K1 counts that element's sites, in the structure's order.", "The formation energy is relative to bcc K, fcc Ag and trigonal Te.", "Our list of phases has no other structure of this formula, so none was compared."], "values": {"formation_energy_eV_per_atom": -0.719, "energy_above_hull_meV_per_atom": 96, "cohesive_energy_eV_per_atom": 2.71, "band_gap_eV": 0.0, "states_at_fermi_level_per_eV_per_atom": 0.3, "unenhanced_sommerfeld_coefficient_mJ_per_K2_per_mol_of_atoms": 0.7, "density_g_per_cm3": 3.96, "volume_Å3_per_atom": 38.52, "magnetic_order": "none", "formation_energy_with_spin_orbit_eV_per_atom": -0.718, "band_gap_with_spin_orbit_eV": 0.0, "states_at_fermi_level_with_spin_orbit_per_eV_per_atom": 0.3, "dimensions_of_bonding": 3, "is_polar": false, "nearest_neighbours_Å": {"Ag–Te": 2.75, "K–Te": 3.47}, "neighbours": {"K1": "8 Te at 3.76 Å", "K2": "6 Te (4 at 3.47 and 2 at 3.59 Å)", "Ag": "4 Te at 2.75 Å [AgTe₄ square, angles 75 to 105°]", "Te": "1 Ag at 2.75 Å, 1 Te at 3.02 Å (Ag–Te–Te 127°) and 5 K (2 at 3.47, 1 at 3.59 and 2 at 3.76 Å)"}, "lowest_mixture_of_other_formulas": [{"formula": "K2Te3", "space_group": "Pnma", "share_of_atoms": 0.625, "formation_energy_eV_per_atom": -0.858, "structure_is_from": "the Materials Project"}, {"formula": "KAgTe", "space_group": "P6_3/mmc", "share_of_atoms": 0.375, "formation_energy_eV_per_atom": -0.743, "structure_is_by_analogy": true}], "energy_above_that_mixture_meV_per_atom": 96}, "structure": {"cell": {"a": 5.326, "b": 6.359, "c": 18.198}, "sites": [["K", "2a", 0, 0, 0], ["K", "4j", 0.5, 0, 0.2987], ["Ag", "2c", 0.5, 0.5, 0], ["Te", "8l", 0, 0.2622, 0.3799]], "relaxed_in": "r²SCAN+rVV10", "before_relaxation": {"source": "a calculated one from the Alexandria database", "space_group": "Immm", "cell": {"a": 5.51, "b": 6.342, "c": 18.576}, "sites": [["K", "2a", 0, 0, 0], ["K", "4j", 0.5, 0, 0.3015], ["Ag", "2c", 0.5, 0.5, 0], ["Te", "8l", 0, 0.2616, 0.3789]]}}, "notes_on_the_results": {"notes": ["No lower state came from starting with parallel spins. The first, coarse run had moments, which died in the relaxation.", "Its electrons could fill whole bands, but these overlap the next by at least 1.16 eV."], "on_the_method": {"known_error": "On compounds with a large volume per atom in our tests, it missed measured formation enthalpies by 0.06 eV per atom and volumes by 1.7% on average. Its competing phases and elements may have used any of our builds. Put on one zero, their energies agreed within 0.13 meV per atom in nine of ten, but about one magnetic run in fifty ended in another state."}}, "run_times": {"relaxation_and_ground_state": ["The learned potential PET-MAD, first guess at the structure, which DFT may not use (8 atoms): 18 s on 4 vCPUs (Intel Xeon).", "r²SCAN+rVV10 single point, 2 runs (8 atoms): 20 s (36 k-points, spin-polarised) and 20 s (144 k-points, light settings) on 4 vCPUs (Intel Xeon).", "r²SCAN+rVV10 single point, 2 runs (8 atoms, 144 k-points, spin-polarised, light settings): 12 s each on 16 vCPUs (Intel Xeon).", "r²SCAN+rVV10 relaxation, 3 runs (8 atoms): from 28 s (288 k-points, 6 steps) to 40 s (144 k-points, spin-polarised, 7 steps) on 16 vCPUs (Intel Xeon), summing to 1.8 min.", "r²SCAN+rVV10 single point with band energies (8 atoms, 200 k-points, bands at 147 k-points): 16 s on 16 vCPUs (Intel Xeon).", "r²SCAN+rVV10 single point with density of states (8 atoms, 64 k-points, 512-point k-mesh for the density of states): 15 s on 16 vCPUs (Intel Xeon).", "r²SCAN+rVV10+SOC single point with density of states (8 atoms, 64 k-points, 512-point k-mesh for the density of states): 25 s on 16 vCPUs (Intel Xeon).", "Together these used 53 vCPU-minutes."]}}